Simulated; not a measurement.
{"formula": "Fe3GeN", "space_group": "P-4m2", "property": "magnetic ground state among collinear orders", "method": {"name": "r²SCAN", "program": "dft", "known_error": "On metals of V to Ni other than oxides and halides in our tests, it told rightly whether a magnet has a net moment or is an antiferromagnet in 82 of 96, made strong magnets' net moments 14% too large on average, and gave moments to 13 of 22 that have no magnetic order. Its competing phases and elements may have used any of our builds. Put on one zero, their energies agreed within 0.13 meV per atom in nine of ten, but about one magnetic run in fifty ended in another state."}, "notes": ["The moments are spins alone, and a site's is that within a sphere whose radius is about 0.4 of its atom's shortest bond.", "A label such as Fe2 counts that element's sites, in the structure's order.", "Plain r²SCAN's moments in the antiferromagnetic metals that we tested were about right where the measured ones are large, but 1 to 2 μB too high where those are about 2 μB or less. Plain r²SCAN also gives moments, small or large, to many metals that have no magnetic order."], "caution": "Some of these results are doubtful; see the notes after them.", "structure": {"cell": {"a": 3.812, "c": 3.954}, "sites": [["Fe", "1a", 0, 0, 0], ["Fe", "2g", 0, 0.5, 0.4106], ["Ge", "1b", 0.5, 0.5, 0], ["N", "1d", 0, 0, 0.5]], "relaxed_in": "r²SCAN", "starting_structure": "a calculated one from the Alexandria database"}, "values": {"magnetic_order": "antiferromagnetic", "kind_of_order_is_decided_in_this_method": false, "net_moment_μB_per_formula_unit": 0.0, "site_moments_μB": {"Fe2": [2.3, -2.3], "Fe1": [2.48, -2.48], "Ge": [0.1, -0.1]}, "list_of_orders": [{"order": "parallel spins", "energy_meV_per_magnetic_atom": 0}, {"order": "spins opposed in half of the Fe–Fe pairs at 2.71 Å and all of the bridged Fe–Fe pairs at 3.83 Å", "energy_meV_per_magnetic_atom": 92}, {"order": "spins opposed in 2/3 of the Fe–Fe pairs at 2.71 Å and none of the bridged Fe–Fe pairs at 3.83 Å", "energy_meV_per_magnetic_atom": 96}, {"order": "the ground state's order (spins opposed in 2/3 of the Fe–Fe pairs at 2.71 Å and 1/3 of the bridged Fe–Fe pairs at 3.83 Å)", "energy_meV_per_magnetic_atom": 99}]}, "ground_state": {"method": "r²SCAN", "program": "dft", "energy_above_hull_meV_per_atom": 115}, "notes_on_the_results": {"notes": ["By their coarse meshes of k-points, the list's energies can be several meV off.", "The crystal's relaxation began in space group Pm-3m with 5 atoms in the primitive cell, and didn't keep that symmetry.", "The magnetic order is undecided, since the lowest states are too close to rank with confidence. One of them has a net moment of 2.5 μB per formula unit, and the values are for another. Spins are parallel out to 2.50 Å, and opposed in all of the Fe2–Fe2 pairs at 2.79 Å and in all of the Fe1–Fe2 pairs at 3.01 Å. The pairs that N bridges at over 140° are Fe–N–Fe at 3.81 Å (159°), all parallel; and Fe–N–Fe at 3.95 Å (180°), all opposed.", "This is the lowest state found from 12 collinear starts. The list's distances and energies, per Fe, are from rougher runs with fewer k-points, on the structure relaxed from parallel spins. With the two compared states relaxed and with the full k-points, this state lies 23 meV per Fe below parallel spins. The list leaves out further states, from +97 up.", "This order ends lower than in the list, after a relaxation that strains the crystal by up to 3.2% and shifts atoms by up to 0.34 Å."]}}